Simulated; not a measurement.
{"formula": "ZnAu2GeTe4", "space_group": "I-42m", "property": "lattice thermal conductivity", "of": {"temperature_K": 300}, "method": {"name": "harmonic phonons by finite displacements in r²SCAN+rVV10", "program": "Our DFT code for the forces and phonopy 4.13 for the interpolation, with our own scripts for the force constants and sums", "known_error": "In our tests of r²SCAN, 11 of 136 crystals with a measured structure had an imaginary mode, and in 7 crystals whose lowest mode was at 20i to 73i cm⁻¹, VASP's lay within 9 cm⁻¹ of it."}, "notes": ["The electrons are smeared by 0.15 eV, which weakens any anomaly that comes from the Fermi surface.", "In a metal an imaginary mode can depend on the functional: in our test on a compound without moments, one of about 70i cm⁻¹ in r²SCAN was a real 75 in PBEsol.", "The k-points can move a metal's low modes far: in our tests a denser mesh raised one by half in one metal, and made a large imaginary one real in another.", "Wavevectors q are in the reciprocal axes of the conventional cell.", "The values leave out spin–orbit coupling."], "values": {"conductivity_W_per_m_K": null}, "structure": {"cell": {"a": 6.155, "c": 12.488}, "sites": [["Zn", "2a", 0, 0, 0], ["Au", "4d", 0, 0.5, 0.25], ["Ge", "2b", 0, 0, 0.5], ["Te", "8i", 0.2488, 0.2488, 0.3772]], "relaxed_in": "r²SCAN+rVV10", "starting_structure": "a calculated one from the Open Quantum Materials Database"}, "ground_state": {"method": "r²SCAN+rVV10", "program": "our DFT code", "energy_above_hull_meV_per_atom": 99, "magnetic_order": "none"}, "notes_on_the_results": {"notes": ["No conductivity was calculated, since the Boltzmann equation needs every phonon to be real.", "There are imaginary modes at 1 of the 4 wavevectors that were calculated. The lowest calculated mode is 12i cm⁻¹ at the zone-boundary point q = (0, 0, 1). It has 77% of its kinetic energy on Au and 23% on Te. Au moves furthest. So the crystal, as calculated, would probably distort at 0 K, unless zero-point motion prevents it. Heat can make such a structure stable, which harmonic phonons can't show."]}, "run_times": {"this_property": ["Our DFT code, r²SCAN+rVV10 single point (8 atoms, 8×8×8 k-mesh): 63 s on 4 vCPUs (Intel Xeon).", "Our DFT code, r²SCAN+rVV10 single point, 47 runs: from 20 s (8 atoms, 8×8×8 k-mesh) to 6.2 min (16 atoms, 512 k-points) on 16 vCPUs, summing to 85 min.", "phonopy, phonon spectrum and thermal properties from given force constants (8 atoms): 2 s on 4 vCPUs (AMD EPYC).", "phonopy, phonon density of states from given force constants (8 atoms): 1 s on 4 vCPUs (Intel Xeon).", "Together these used 23 vCPU-hours."]}}